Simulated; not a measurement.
{"material": "amorphous Ta₇₅Ba₁₇Hf₈ oxide", "family": "optical oxide films and glasses", "design": {"base": "Ta", "second": "Hf", "second_percent": 8, "third": "Ba", "third_percent": 17, "fourth": null, "fourth_percent": 0}, "nominal_atomic_percent": {"Ba": 5.3, "Hf": 2.5, "O": 68.8, "Ta": 23.4}, "method": "One cell of this glass, which learned potentials quenched from the melt and DFT then relaxed. One cell's values scatter about the glass's. Springs kept the hot anions from pairing. So fast a quench leaves more disorder than a real glass has, and the composition may really crystallise or unmix. VASP then calculated the cells in r²SCAN+rVV10 at one k-point, without spin. A cell counts as relaxed if no force is over 0.15 eV/Å. A learned potential proposes how the ions follow a strain or a field, and directions in which it slides are pinned. That can leave one cell's modulus a fifth too high. The moduli are Voigt's averages, an upper bound. Neighbours are counted within 1.32 times the cation's usual distance to its three nearest anions, and their means are over the cations. The mean bond length averages each kind of bond's median. The formation energy is from the elements' crystals and molecules, whose runs had their own cutoff and k-meshes, with no correction. The electrons' responses are plain r²SCAN's. The spectrum is of independent electrons on a finer mesh, with the empty bands raised by HSE06's shift. Tauc's line is fitted where α is 30,000 to 200,000 per cm, and no gap is given where it ends well below the cells' lowest transitions. The index is at 633 nm, from ε∞ in a finite field, with that spectrum's dispersion.", "check_against_measurements": {"summary": "Against measurements on dense films and bulk glasses of oxides and oxynitrides, this method's mean error, and its root-mean-square error in a change, were: density 1% low and 5% (45 cases); Young's modulus 18% low and 21% (29 cases); index 1% high and 3% (34 cases); dielectric constant κ 3% low and 37% (76 cases); Tauc gap 13% low and 23% (31 cases, and 1 with no value). Over amorphous materials of all sorts, they were 1% high and 2% for 50 bond lengths, and 1% high and 13% for 53 coordination numbers. No formation energy or thermal conductivity was compared.", "properties": {"density": {"bar": "met", "least_change_taken_as_resolved": "12%"}, "Young's modulus": {"bar": "missed, with an error in a change of 21% (23% among films), against a bar of 11% and 64% for predicting no change", "least_change_taken_as_resolved": "26%"}, "refractive index": {"bar": "missed, with an error in a change of 4.1% among films, against a bar of 3.5% and 19% for predicting no change", "least_change_taken_as_resolved": "7%"}, "dielectric constant κ": {"bar": "missed, with an error in a change of 37% (45% among films), against a bar of 15% and 90% for predicting no change", "least_change_taken_as_resolved": "57%"}, "Tauc gap": {"bar": "missed, with an error in a change of 23%, against a bar of 9% and 39% for predicting no change", "least_change_taken_as_resolved": "26%"}, "mean bond length": {"bar": "missed, with an error in a change of 2.7% among films, against a bar of 2% and 22% for predicting no change", "least_change_taken_as_resolved": "4%"}, "mean coordination number": {"bar": "missed, with an error in a change of 13% (15% among films), against a bar of 10% and 69% for predicting no change", "least_change_taken_as_resolved": "17%"}}}, "atoms_in_the_cell": {"Ba": 5, "Hf": 3, "O": 71, "Ta": 24}, "density_g_per_cm3": 7.642, "youngs_modulus_gpa": 84.799, "mean_coordination": 6.375, "mean_bond_length_angstrom": 2.175, "formation_energy_ev_per_atom": -3.182, "bulk_modulus_gpa": 64.859, "shear_modulus_gpa": 33.07, "failures": [], "structure_from_the_learned_potential": {"cubic_cell_side_angstrom": 11.46, "positions_angstrom": {"Ba": [[1.997, 7.73, 10.875], [7.95, 1.738, 5.588], [2.19, 4.054, 1.358], [4.2, 3.676, 8.687], [7.635, 0.53, 9.608]], "Hf": [[11.109, 1.688, 2.616], [1.265, 9.928, 2.919], [9.813, 9.86, 0.984]], "O": [[4.98, 9.14, 6.033], [11.298, 8.613, 2.0], [10.717, 8.917, 6.928], [2.658, 6.76, 1.681], [4.093, 6.955, 5.443], [1.747, 7.734, 6.548], [10.493, 8.653, 10.779], [8.545, 10.831, 2.256], [1.48, 11.012, 6.742], [5.12, 10.398, 10.393], [9.495, 5.428, 3.809], [6.238, 0.433, 0.783], [3.75, 0.608, 8.117], [4.714, 7.678, 3.181], [5.371, 7.007, 7.892], [4.029, 0.327, 5.403], [9.046, 7.739, 9.002], [6.873, 6.404, 4.137], [8.004, 9.789, 11.237], [6.404, 0.035, 7.087], [7.847, 5.604, 7.884], [3.965, 4.965, 11.126], [2.875, 6.309, 8.214], [8.979, 7.897, 1.338], [9.25, 5.285, 10.265], [0.141, 10.091, 4.717], [7.312, 7.087, 10.955], [9.601, 2.536, 1.712], [7.347, 7.962, 6.19], [11.069, 6.361, 6.098], [1.662, 8.144, 4.027], [3.696, 0.914, 1.519], [1.452, 4.948, 5.595], [2.56, 0.3, 10.495], [10.212, 7.868, 4.123], [10.939, 6.433, 0.513], [10.618, 1.05, 6.817], [7.344, 3.523, 3.776], [6.235, 5.253, 1.601], [9.779, 3.203, 8.476], [0.987, 1.484, 8.66], [1.493, 0.536, 3.731], [6.695, 9.434, 3.836], [0.945, 4.244, 8.072], [11.37, 3.727, 11.359], [1.772, 10.012, 0.878], [3.281, 2.41, 3.617], [1.366, 2.211, 5.902], [3.503, 9.5, 7.961], [7.107, 2.821, 7.997], [4.888, 7.519, 10.966], [5.901, 9.294, 1.305], [4.992, 1.943, 10.36], [0.232, 7.038, 8.864], [10.634, 11.271, 11.067], [0.465, 5.951, 3.137], [10.338, 1.047, 4.325], [3.176, 4.987, 3.715], [0.887, 9.967, 9.291], [1.073, 1.661, 1.087], [6.399, 4.726, 9.984], [10.456, 3.608, 5.946], [8.933, 5.282, 1.473], [3.248, 10.22, 3.189], [0.399, 3.38, 3.533], [4.027, 3.561, 6.185], [11.231, 11.141, 1.983], [9.486, 10.565, 8.656], [6.717, 8.967, 8.963], [8.397, 2.909, 10.629], [5.693, 0.426, 3.381]], "Ta": [[8.006, 4.051, 8.994], [7.602, 5.101, 3.017], [9.294, 7.073, 10.947], [3.735, 7.731, 7.135], [5.591, 5.764, 11.343], [10.441, 6.873, 2.344], [3.036, 6.854, 3.442], [0.397, 0.496, 5.416], [2.002, 11.369, 8.505], [7.263, 7.445, 7.919], [0.935, 0.066, 0.153], [2.694, 3.52, 5.034], [1.034, 6.088, 7.542], [0.05, 8.219, 5.388], [9.645, 3.826, 0.294], [3.771, 0.54, 3.444], [6.701, 10.704, 2.233], [5.915, 8.01, 4.655], [11.283, 2.715, 7.558], [10.536, 9.173, 8.821], [6.322, 8.929, 10.875], [4.714, 10.913, 6.882], [4.523, 0.519, 11.311], [11.14, 4.791, 4.647]]}}, "structure_relaxed_by_dft": {"cubic_cell_side_angstrom": 11.334, "positions_angstrom": {"Ba": [[1.938, 7.455, 10.749], [7.939, 1.602, 5.402], [2.751, 3.631, 1.216], [4.276, 3.678, 8.572], [7.878, 0.658, 9.679]], "Hf": [[11.229, 1.731, 2.542], [1.31, 9.775, 2.872], [9.681, 9.786, 1.128]], "O": [[4.933, 9.03, 5.976], [11.111, 8.476, 2.065], [10.624, 8.784, 6.865], [2.52, 6.475, 1.616], [4.021, 6.886, 5.307], [1.712, 7.64, 6.48], [10.264, 8.534, 10.751], [8.482, 10.857, 2.344], [1.46, 10.768, 6.678], [5.353, 10.731, 9.887], [9.348, 5.23, 3.726], [6.298, 0.804, 0.719], [3.74, 0.674, 8.0], [4.569, 7.467, 2.995], [5.295, 6.837, 7.76], [4.218, 0.257, 5.444], [8.842, 7.687, 8.93], [6.717, 6.264, 4.05], [7.676, 9.804, 0.106], [6.553, 0.037, 7.072], [7.791, 5.496, 7.732], [3.83, 5.171, 10.788], [2.831, 6.202, 8.117], [8.803, 7.877, 1.444], [9.247, 5.362, 10.041], [0.061, 9.94, 4.605], [7.1, 7.198, 10.895], [9.891, 2.916, 1.754], [7.247, 7.864, 6.0], [10.892, 6.23, 6.036], [1.622, 8.037, 4.003], [3.65, 0.717, 1.594], [1.47, 4.895, 5.595], [2.659, 0.043, 10.373], [9.863, 7.766, 4.168], [10.689, 6.176, 0.599], [10.466, 0.918, 6.732], [7.183, 3.34, 3.589], [5.906, 5.164, 1.571], [9.623, 3.024, 8.383], [0.952, 1.321, 8.66], [1.567, 0.476, 3.705], [6.51, 9.198, 3.409], [0.89, 4.131, 8.033], [0.27, 3.804, 11.03], [1.735, 9.763, 0.853], [3.364, 2.283, 3.634], [1.359, 2.107, 5.934], [3.457, 9.391, 7.966], [6.904, 2.765, 8.177], [4.708, 7.655, 10.775], [5.235, 9.788, 0.947], [4.352, 2.268, 10.691], [0.176, 6.976, 8.751], [10.366, 11.122, 10.984], [0.405, 5.991, 3.258], [10.316, 1.087, 4.187], [3.172, 4.814, 3.652], [0.814, 9.878, 9.365], [1.137, 1.554, 0.874], [6.394, 4.793, 9.966], [10.357, 3.476, 5.908], [8.615, 5.391, 1.386], [3.281, 9.972, 3.306], [0.662, 3.342, 3.583], [4.01, 3.5, 6.116], [11.19, 11.021, 1.932], [9.348, 10.395, 8.515], [6.545, 8.864, 8.756], [8.542, 3.089, 10.66], [5.76, 0.412, 3.307]], "Ta": [[7.958, 4.018, 8.976], [7.375, 4.957, 2.886], [9.042, 7.033, 10.902], [3.659, 7.647, 7.015], [5.463, 5.867, 11.193], [10.145, 6.777, 2.454], [2.891, 6.65, 3.369], [0.387, 0.416, 5.359], [2.088, 11.126, 8.417], [7.163, 7.317, 7.726], [0.895, 11.239, 0.027], [2.657, 3.416, 4.983], [1.008, 5.958, 7.471], [11.321, 8.081, 5.289], [9.938, 4.108, 0.246], [3.828, 0.412, 3.529], [6.642, 10.691, 1.984], [5.764, 7.894, 4.464], [11.19, 2.556, 7.537], [10.395, 9.007, 8.752], [6.059, 9.043, 10.621], [4.867, 10.767, 6.981], [4.507, 0.57, 11.253], [11.014, 4.683, 4.634]]}}, "run_times": ["melt and quench on the learned potential PET-MAD-S 1.6 (with VASP's single points, to correct its pressure), 6 runs (102 to 103 atoms): 7,600 to 17,518 s each on 4 vCPUs (AMD EPYC).", "r²SCAN+rVV10 relaxation in VASP, 6 runs (102 to 103 atoms): 505 to 1,487 s each on 16 vCPUs (Intel Xeon).", "r²SCAN response to a field in VASP, 4 runs (102 to 103 atoms): 2,465 to 3,324 s each on 16 vCPUs (AMD EPYC, Intel Xeon).", "r²SCAN+rVV10 force constants in VASP, 4 runs (102 to 103 atoms): 649 to 1,042 s each on 16 vCPUs (AMD EPYC, Intel Xeon).", "r²SCAN+rVV10 elastic constants in VASP, 6 runs (102 to 103 atoms): 1,396 to 2,031 s each on 16 vCPUs (AMD EPYC, Intel Xeon).", "HSE06 levels in VASP, 4 runs (102 to 103 atoms): 281 to 562 s each on 16 vCPUs (AMD EPYC, Intel Xeon).", "r²SCAN optical spectrum in VASP, 4 runs (102 to 103 atoms): 782 to 1,132 s each on 16 vCPUs (AMD EPYC, Intel Xeon)."]}